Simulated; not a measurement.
{"formula": "AgBi2SbO6", "space_group": "R3", "property": "elastic stiffness", "method": {"name": "r²SCAN, from the stresses under strains of about 1% with the atoms relaxed, at 0 K", "program": "dft", "known_error": "In our tests of r²SCAN on semiconductors and insulators without moments, the bulk modulus was typically 6% from the measured one (167 crystals), and the shear modulus 4%, mostly too high (57)."}, "notes": ["The constants are the independent ones, in Voigt's notation, with x along a and y in the plane of a and b.", "The values leave out spin–orbit coupling.", "The remaining notes are on the crystal's structure and ground state.", "r²SCAN puts Cu's and Ag's filled d levels too high, so such a compound's gap is typically 0.8 to 1.5 eV too narrow, and can close.", "With spin–orbit coupling a gap in r²SCAN is usually too narrow, so it needn't be nearer the real one than the gap without."], "values": {"bulk_modulus_GPa": null, "shear_modulus_GPa": null, "young_modulus_GPa": null, "poisson_ratio": null, "elastically_stable": false, "elastic_constants_GPa": {"C11": 147, "C12": 152, "C13": 37.6, "C33": 70.3, "C44": 21.2, "C14": -3.1, "C15": 14.9}, "density_g_per_cm3": 8.4}, "structure": {"cell": {"a": 5.919, "c": 14.529}, "sites": [["Ag", "3a", 0, 0, 0], ["Bi", "3a", 0, 0, 0.2413], ["Bi", "3a", 0, 0, 0.7535], ["Sb", "3a", 0, 0, 0.4536], ["O", "9b", -0.003, 0.7442, 0.3583], ["O", "9b", 0.0143, 0.4111, 0.1855]], "relaxed_in": "r²SCAN", "starting_structure": "a calculated one from the Alexandria database"}, "ground_state": {"method": "r²SCAN", "program": "dft", "energy_above_hull_meV_per_atom": 71, "magnetic_order": "none"}, "notes_on_the_results": {"notes": ["The crystal is mechanically unstable, and has no moduli: a strain in the proportions ε₄ = 0.5, ε₅ = 0.1, ε₆ = 1 lowers its energy."]}, "run_times": {"this_property": ["r²SCAN relaxation in a fixed cell for the elastic constants, 4 runs (10 atoms, 5×5×5 k-mesh, 6 steps): 18 to 23 s each on 16 vCPUs (AMD EPYC), summing to 77 s.", "r²SCAN relaxation in a fixed cell for the elastic constants (10 atoms, 5×5×5 k-mesh, 1 step): 12 s on 4 vCPUs (AMD EPYC).", "Together these used 21 vCPU-minutes."]}}